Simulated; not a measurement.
{"material": "Pd₃P on Ge(110)", "family": "metallic compounds on silicon and germanium", "design": {"semiconductor": "Ge", "face": "(110)", "contact": "Pd3P"}, "name": "Pd₃P on Ge(110)", "semiconductor": "Ge", "semiconductor_face": "(110)", "contact": "Pd3P", "contact_structure": "relaxed from COD 1539070", "contact_space_group": "Pnma", "spin": "none, so any magnetic order is left out", "terminating_element": null, "segregated_element": null, "method": "Periodic cells of alternating semiconductor and contact, each with two interfaces and its own orientation of the contact, which takes the strain. The learned potential PET-MAD chose each cell's endings and arrangement. Our DFT code then relaxed all but the semiconductor's middle in r²SCAN (PAW, 480 eV). A barrier joins r²SCAN's Fermi level to the bulk's HSE06 band edges through the electrostatic potential in that middle, with spin–orbit coupling in the valence edge. It and the interface energy are means of the cell's two interfaces. The interface energy is against the bulk semiconductor and the strained contact, whose strain energy is the learned potential's, at the chemical potentials given, which are in the middle of any range that is left free, and against the pure element for any added atoms. That with no reservoir has each cell at the potentials that favour it least, of those that the two crystals allow. A relaxation has settled once its forces are under 0.12 eV/Å and the next step promises under 0.03 eV, or once they are under 0.35 eV/Å and two steps have gained under 0.03 eV.", "check_against_measurements": {"summary": "This method failed its comparison with measurements on such contacts. Against published barriers of 12 compound contacts on Si and Ge, half of them sputtered nitrides and most with one reading, it was 0.30 eV off (root mean square). The difference between two contacts was 0.36 eV off, which is worse than the 0.26 eV of predicting none, and had the right sign in only 7 of 18 pairs that differ by 0.2 eV or more. Three of the nitrides, including the worst miss, had an amorphous layer at the interface, which the calculation lacks, but it fails without them too. SiGe and interface energies are unchecked. So these values are this method's, and aren't known to be a real contact's.", "properties": {}}, "known_limit": "In the comparison with measurements, six of the seven contacts on Ge whose electron barriers were calculated under 0.35 eV measure 0.49 to 0.60 eV. So a low calculated electron barrier on Ge, or a high one for holes, is probably not a real contact's.", "notes": ["every interface is clean and at 0 K; the search lets the outer 3 to 4 Å of each crystal mix, which for a reactive metal can take up most or all of the contact, as that may be only 11 Å thick", "the search is short and can miss the lowest arrangement, and the barriers have no image lowering or band bending", "the k-mesh is shifted to leave out the zone's centre, so states at a band's very edge aren't sampled; a negative barrier means that the Fermi level lies in the band, and its size is rough", "VASP supplied the band edges' small steps from the k-mesh to the true extrema, and the spin–orbit shift"], "caution": "Some of these results are doubtful; see the notes after them.", "electron_barrier_eV": 0.62, "hole_barrier_eV": 0.04, "hse06_band_gap_eV": 0.65, "interface_energy_J_per_m2": 0.43, "interface_energy_with_no_reservoir_J_per_m2": 0.86, "values_are": "means over the cells", "cells_without_a_result": 0, "barrier_standard_error_eV": 0.1, "barrier_standard_error_is": "from the 0.14 eV by which such a contact's cells usually scatter", "chemical_potentials_against_the_elements_eV": {"Ge": 0.0, "Pd": -0.35, "P": -1.04}, "cells": [{"contact_face": "(010)", "contact_strains_percent": [2.5, -5.7], "area_angstrom2": 91.1, "formula": "Ge104P18Pd69", "electron_barrier_eV": 0.62, "hole_barrier_eV": 0.03, "interface_energy_J_per_m2": 0.43, "rough_electron_barriers_at_the_semiconductors_upper_and_lower_faces_from_the_field_in_its_middle_eV": [0.57, 0.67], "k_mesh": [6, 2, 1], "largest_force_eV_per_angstrom": 0.084, "relaxation_settled": true, "thickest_mixed_layer_angstrom": 1.9, "contact_atoms": 87, "contact_atoms_over_3.6_angstrom_from_the_semiconductors": 54, "structure_from_the_learned_potential": {"lattice_angstrom": [[0.0, 5.676, 0.0], [-16.053, 0.0, 0.0], [3.822, 0.645, 39.785]], "species": ["P", "P", "Pd", "P", "Pd", "P", "Pd", "Pd", "Pd", "P", "P", "Pd", "Pd", "Pd", "Pd", "Pd", "Pd", "Pd", "Pd", "Pd", "Ge", "Pd", "Ge", "Ge", "Ge", "Ge", "Ge", "Ge", "Pd", "Pd", "Ge", "Pd", "Pd", "Ge", "Ge", "Ge", "Ge", "Ge", "Ge", "Ge", "Ge", "Ge", "Ge", "Ge", "Ge", "Ge", "Ge", "Ge", "Ge", "Ge", "Ge", "Ge", "Ge", "Ge", "Ge", "Ge", "Ge", "Ge", "Ge", "Ge", "Ge", "Ge", "Ge", "Ge", "Ge", "Ge", "Ge", "Ge", "Ge", "Ge", "Ge", "Ge", "Ge", "Ge", "Ge", "Ge", "Ge", "Ge", "Ge", "Ge", "Ge", "Ge", "Ge", "Ge", "Ge", "Ge", "Ge", "Ge", "Ge", "Ge", "Ge", "Ge", "Ge", "Ge", "Ge", "Ge", "Ge", "Ge", "Ge", "Ge", "Ge", "Ge", "Ge", "Ge", "Ge", "Ge", "Ge", "Ge", "Ge", "Ge", "Ge", "Ge", "Ge", "Ge", "Ge", "Ge", "Ge", "Ge", "Ge", "Ge", "Ge", "Pd", "Ge", "Pd", "Pd", "Ge", "Ge", "Ge", "Pd", "Ge", "Ge", "Ge", "Ge", "Pd", "Pd", "Pd", "Pd", "Pd", "Pd", "Pd", "Pd", "Pd", "Pd", "Pd", "Pd", "P", "Pd", "P", "P", "P", "Pd", "P", "Pd", "Pd", "P", "Pd", "Pd", "Pd", "Pd", "Pd", "Pd", "Pd", "Pd", "Pd", "Pd", "Pd", "Pd", "Pd", "Pd", "Pd", "Pd", "Pd", "Pd", "P", "P", "P", "P", "P", "P", "Pd", "Pd", "Pd", "Pd", "Pd", "Pd", "Pd", "Pd", "Pd", "Pd", "Pd", "Pd"], "cartesian_positions_angstrom": [[-10.365, 2.724, -16.154], [-12.884, 5.476, -16.19], [-2.604, 1.705, -16.119], [-4.878, 2.584, -16.098], [-15.104, 4.522, -16.142], [-7.21, 5.584, -15.969], [-8.201, 2.038, -15.93], [-3.716, 4.621, -15.987], [-9.397, 4.844, -15.906], [-1.507, 5.317, -16.037], [-16.118, 2.414, -15.956], [-13.855, 1.937, -15.991], [-11.861, 3.877, -14.747], [-11.212, 1.132, -14.493], [-6.184, 4.02, -14.53], [-1.131, 3.667, -14.248], [-0.599, 0.816, -14.189], [-4.107, 2.169, -13.842], [-13.853, 5.612, -13.868], [-7.886, 0.482, -13.656], [-4.101, 5.42, -13.673], [-9.187, 3.501, -13.478], [-13.365, 2.258, -13.531], [-6.241, 1.928, -12.583], [-11.072, 4.857, -12.604], [-15.675, 4.832, -12.39], [-9.77, 1.453, -12.422], [-2.206, 2.504, -12.279], [-15.504, 2.356, -12.211], [-2.239, 5.036, -12.053], [-7.444, 4.401, -12.019], [-4.907, 3.989, -11.858], [-13.207, 3.875, -11.701], [-13.953, 1.769, -10.212], [-4.051, 5.55, -10.122], [-15.984, 0.162, -10.098], [-2.058, 1.411, -10.053], [-5.983, 1.423, -10.075], [-12.21, 5.602, -10.103], [-10.075, 1.201, -10.001], [-7.96, 5.6, -9.904], [0.024, 4.317, -8.089], [-10.064, 2.817, -8.083], [-1.995, 2.872, -8.042], [-5.972, 2.819, -8.033], [-4.0, 4.272, -8.03], [-14.061, 2.854, -8.011], [-12.079, 4.268, -8.022], [-8.003, 4.17, -7.964], [-14.047, 1.419, -6.02], [-10.033, 1.419, -6.02], [-6.02, 1.419, -6.02], [-2.007, 1.419, -6.02], [-12.04, 0.0, -6.02], [-8.027, 0.0, -6.02], [-4.013, 0.0, -6.02], [0.0, 0.0, -6.02], [-12.04, 4.257, -4.013], [-8.027, 4.257, -4.013], [-4.013, 4.257, -4.013], [0.0, 4.257, -4.013], [-10.033, 2.838, -4.013], [-6.02, 2.838, -4.013], [-2.007, 2.838, -4.013], [-14.047, 2.838, -4.013], [-10.033, 1.419, -2.007], [-6.02, 1.419, -2.007], [-2.007, 1.419, -2.007], [-14.047, 1.419, -2.007], [-8.027, 0.0, -2.007], [-4.013, 0.0, -2.007], [0.0, 0.0, -2.007], [-12.04, 0.0, -2.007], [-8.027, 4.257, 0.0], [-4.013, 4.257, 0.0], [0.0, 4.257, 0.0], [-12.04, 4.257, 0.0], [-6.02, 2.838, 0.0], [-2.007, 2.838, 0.0], [-14.047, 2.838, 0.0], [-10.033, 2.838, 0.0], [-6.02, 1.419, 2.007], [-2.007, 1.419, 2.007], [-14.047, 1.419, 2.007], [-10.033, 1.419, 2.007], [-4.013, 0.0, 2.007], [0.0, 0.0, 2.007], [-12.04, 0.0, 2.007], [-8.027, 0.0, 2.007], [-4.013, 4.257, 4.013], [0.0, 4.257, 4.013], [-12.04, 4.257, 4.013], [-8.027, 4.257, 4.013], [-2.007, 2.838, 4.013], [-14.047, 2.838, 4.013], [-10.033, 2.838, 4.013], [-6.02, 2.838, 4.013], [-2.007, 1.419, 6.02], [-14.047, 1.419, 6.02], [-10.033, 1.419, 6.02], [-6.02, 1.419, 6.02], [0.0, 0.0, 6.02], [-12.04, 0.0, 6.02], [-8.027, 0.0, 6.02], [-4.013, 0.0, 6.02], [-12.118, 4.193, 7.957], [-14.145, 2.847, 7.995], [-8.043, 4.195, 8.017], [-10.087, 2.793, 8.01], [-6.01, 2.85, 8.048], [-3.98, 4.289, 8.065], [-1.953, 2.87, 8.064], [-0.009, 4.385, 8.147], [-10.092, 1.126, 9.83], [-3.902, 0.225, 9.964], [-7.995, 5.56, 10.052], [-12.15, 5.386, 10.098], [-13.538, 1.799, 10.109], [-6.062, 1.467, 10.116], [-1.848, 1.663, 10.233], [-0.103, 5.514, 10.447], [-12.786, 3.473, 11.812], [-10.509, 2.372, 11.832], [-1.002, 3.618, 11.925], [-14.233, 0.533, 12.045], [-8.714, 4.197, 12.143], [-4.129, 4.856, 12.156], [-6.86, 2.431, 12.341], [-6.64, 5.55, 12.396], [-3.123, 2.481, 12.568], [-11.903, 5.545, 13.065], [-15.091, 2.61, 13.209], [-0.188, 5.412, 13.399], [-9.621, 0.65, 13.48], [-5.262, 3.502, 13.841], [-4.295, 0.836, 13.912], [-10.714, 3.556, 13.896], [-1.354, 1.803, 14.201], [-13.904, 4.629, 14.355], [-12.88, 1.749, 14.448], [-2.484, 4.449, 14.466], [-7.969, 4.284, 14.683], [-7.074, 1.477, 14.7], [-15.2, 2.567, 15.878], [-0.259, 5.373, 15.94], [-8.665, 0.337, 16.039], [-10.899, 5.408, 15.971], [-3.286, 0.377, 16.044], [-11.773, 3.26, 16.001], [-6.418, 3.198, 16.157], [-5.452, 5.278, 16.223], [-1.316, 3.277, 16.167], [-9.59, 2.394, 16.122], [-4.234, 2.461, 16.279], [-14.15, 0.53, 16.138], [-13.424, 4.335, 17.241], [-2.788, 4.422, 17.607], [-8.045, 4.366, 17.512], [-12.449, 1.548, 17.365], [-1.816, 1.509, 17.526], [-7.13, 1.51, 17.537], [-10.774, 3.587, 18.379], [-0.088, 3.616, 18.428], [-5.429, 3.575, 18.62], [-9.827, 0.714, 18.466], [-15.155, 0.711, 18.375], [-4.496, 0.761, 18.647], [-13.6, 2.694, 19.676], [-2.847, 2.688, 20.006], [-8.243, 2.641, 19.899], [-12.465, 5.504, 19.689], [-1.7, 5.528, 20.002], [-7.079, 5.511, 19.944], [-9.243, 4.692, 19.893], [-14.633, 4.708, 19.906], [-3.869, 4.737, 20.063], [-11.429, 1.877, 19.8], [-0.688, 1.888, 19.822], [-6.07, 1.87, 20.03], [-9.921, 0.748, 21.316], [-15.24, 0.79, 21.236], [-4.489, 0.8, 21.473], [-10.864, 3.613, 21.209], [-0.152, 3.56, 21.35], [-5.503, 3.624, 21.432], [-12.561, 1.535, 22.101], [-1.775, 1.49, 22.442], [-7.296, 1.557, 22.404], [-13.534, 4.339, 22.112], [-2.747, 4.43, 22.447], [-8.263, 4.366, 22.277]]}, "structure_relaxed_in_r2scan": {"lattice_angstrom": [[0.0, 5.676, 0.0], [-16.053, 0.0, 0.0], [3.861, 0.622, 39.794]], "species": ["P", "P", "Pd", "P", "Pd", "P", "Pd", "Pd", "Pd", "P", "P", "Pd", "Pd", "Pd", "Pd", "Pd", "Pd", "Pd", "Pd", "Pd", "Ge", "Pd", "Ge", "Ge", "Ge", "Ge", "Ge", "Ge", "Pd", "Pd", "Ge", "Pd", "Pd", "Ge", "Ge", "Ge", "Ge", "Ge", "Ge", "Ge", "Ge", "Ge", "Ge", "Ge", "Ge", "Ge", "Ge", "Ge", "Ge", "Ge", "Ge", "Ge", "Ge", "Ge", "Ge", "Ge", "Ge", "Ge", "Ge", "Ge", "Ge", "Ge", "Ge", "Ge", "Ge", "Ge", "Ge", "Ge", "Ge", "Ge", "Ge", "Ge", "Ge", "Ge", "Ge", "Ge", "Ge", "Ge", "Ge", "Ge", "Ge", "Ge", "Ge", "Ge", "Ge", "Ge", "Ge", "Ge", "Ge", "Ge", "Ge", "Ge", "Ge", "Ge", "Ge", "Ge", "Ge", "Ge", "Ge", "Ge", "Ge", "Ge", "Ge", "Ge", "Ge", "Ge", "Ge", "Ge", "Ge", "Ge", "Ge", "Ge", "Ge", "Ge", "Ge", "Ge", "Ge", "Ge", "Ge", "Ge", "Ge", "Pd", "Ge", "Pd", "Pd", "Ge", "Ge", "Ge", "Pd", "Ge", "Ge", "Ge", "Ge", "Pd", "Pd", "Pd", "Pd", "Pd", "Pd", "Pd", "Pd", "Pd", "Pd", "Pd", "Pd", "P", "Pd", "P", "P", "P", "Pd", "P", "Pd", "Pd", "P", "Pd", "Pd", "Pd", "Pd", "Pd", "Pd", "Pd", "Pd", "Pd", "Pd", "Pd", "Pd", "Pd", "Pd", "Pd", "Pd", "Pd", "Pd", "P", "P", "P", "P", "P", "P", "Pd", "Pd", "Pd", "Pd", "Pd", "Pd", "Pd", "Pd", "Pd", "Pd", "Pd", "Pd"], "cartesian_positions_angstrom": [[-10.371, 2.723, -16.124], [-12.999, 5.428, -16.196], [-2.62, 1.74, -16.136], [-4.871, 2.611, -16.132], [-15.193, 4.52, -16.173], [-7.257, 5.553, -15.913], [-8.208, 2.014, -15.975], [-3.758, 4.677, -15.951], [-9.447, 4.879, -15.989], [-1.531, 5.325, -16.019], [-16.214, 2.412, -15.951], [-13.951, 1.898, -16.041], [-11.905, 3.893, -14.728], [-10.984, 1.202, -14.298], [-6.222, 3.959, -14.519], [-1.167, 3.688, -14.211], [-0.712, 0.832, -14.121], [-4.029, 2.185, -13.83], [-13.951, 5.594, -13.909], [-7.931, 0.499, -13.657], [-4.216, 5.411, -13.6], [-9.263, 3.632, -13.542], [-13.28, 2.195, -13.563], [-6.222, 1.898, -12.626], [-11.156, 4.975, -12.609], [-15.744, 4.802, -12.338], [-9.604, 1.675, -12.269], [-2.033, 2.346, -12.305], [-15.39, 2.285, -12.227], [-2.386, 4.922, -12.005], [-7.545, 4.425, -11.99], [-5.075, 3.96, -11.818], [-13.179, 3.845, -11.728], [-13.906, 1.749, -10.211], [-4.072, 5.541, -10.106], [-15.94, 0.14, -10.071], [-2.036, 1.361, -10.034], [-5.962, 1.462, -10.086], [-12.16, 5.586, -10.112], [-10.046, 1.209, -9.928], [-7.929, 5.641, -9.866], [0.038, 4.296, -8.077], [-10.05, 2.832, -8.048], [-1.988, 2.866, -8.046], [-5.963, 2.817, -8.027], [-3.996, 4.265, -8.018], [-14.039, 2.839, -8.015], [-12.064, 4.269, -8.022], [-7.986, 4.177, -7.954], [-14.047, 1.419, -6.02], [-10.033, 1.419, -6.02], [-6.02, 1.419, -6.02], [-2.007, 1.419, -6.02], [-12.04, 0.0, -6.02], [-8.027, 0.0, -6.02], [-4.013, 0.0, -6.02], [0.0, 0.0, -6.02], [-12.04, 4.257, -4.013], [-8.027, 4.257, -4.013], [-4.013, 4.257, -4.013], [0.0, 4.257, -4.013], [-10.033, 2.838, -4.013], [-6.02, 2.838, -4.013], [-2.007, 2.838, -4.013], [-14.047, 2.838, -4.013], [-10.033, 1.419, -2.007], [-6.02, 1.419, -2.007], [-2.007, 1.419, -2.007], [-14.047, 1.419, -2.007], [-8.027, 0.0, -2.007], [-4.013, 0.0, -2.007], [0.0, 0.0, -2.007], [-12.04, 0.0, -2.007], [-8.027, 4.257, 0.0], [-4.013, 4.257, 0.0], [0.0, 4.257, 0.0], [-12.04, 4.257, 0.0], [-6.02, 2.838, 0.0], [-2.007, 2.838, 0.0], [-14.047, 2.838, 0.0], [-10.033, 2.838, 0.0], [-6.02, 1.419, 2.007], [-2.007, 1.419, 2.007], [-14.047, 1.419, 2.007], [-10.033, 1.419, 2.007], [-4.013, 0.0, 2.007], [0.0, 0.0, 2.007], [-12.04, 0.0, 2.007], [-8.027, 0.0, 2.007], [-4.013, 4.257, 4.013], [0.0, 4.257, 4.013], [-12.04, 4.257, 4.013], [-8.027, 4.257, 4.013], [-2.007, 2.838, 4.013], [-14.047, 2.838, 4.013], [-10.033, 2.838, 4.013], [-6.02, 2.838, 4.013], [-2.007, 1.419, 6.02], [-14.047, 1.419, 6.02], [-10.033, 1.419, 6.02], [-6.02, 1.419, 6.02], [0.0, 0.0, 6.02], [-12.04, 0.0, 6.02], [-8.027, 0.0, 6.02], [-4.013, 0.0, 6.02], [-12.12, 4.194, 7.943], [-14.161, 2.859, 7.978], [-8.066, 4.197, 8.013], [-10.1, 2.794, 8.001], [-6.039, 2.839, 8.054], [-4.0, 4.276, 8.054], [-1.969, 2.872, 8.066], [-0.024, 4.404, 8.16], [-10.144, 1.137, 9.819], [-3.931, 0.202, 9.952], [-8.068, 5.549, 10.052], [-12.195, 5.399, 10.061], [-13.514, 1.854, 10.091], [-6.107, 1.428, 10.119], [-1.888, 1.647, 10.225], [-0.133, 5.505, 10.461], [-12.739, 3.541, 11.753], [-10.491, 2.398, 11.82], [-1.07, 3.633, 11.966], [-14.21, 0.564, 12.0], [-8.7, 4.241, 12.142], [-4.04, 4.833, 12.144], [-6.858, 2.464, 12.32], [-6.58, 5.589, 12.441], [-3.109, 2.43, 12.543], [-11.863, 5.58, 12.986], [-15.109, 2.609, 13.19], [-0.128, 5.416, 13.368], [-9.625, 0.67, 13.533], [-5.224, 3.504, 13.811], [-4.306, 0.826, 13.904], [-10.682, 3.586, 13.904], [-1.361, 1.762, 14.232], [-13.854, 4.614, 14.278], [-12.807, 1.755, 14.425], [-2.471, 4.458, 14.459], [-7.867, 4.351, 14.688], [-7.088, 1.553, 14.71], [-15.142, 2.572, 15.863], [-0.202, 5.375, 15.917], [-8.624, 0.355, 16.061], [-10.819, 5.391, 16.046], [-3.254, 0.385, 16.022], [-11.712, 3.247, 15.992], [-6.364, 3.216, 16.177], [-5.434, 5.313, 16.195], [-1.238, 3.276, 16.136], [-9.546, 2.43, 16.107], [-4.209, 2.471, 16.262], [-14.103, 0.506, 16.059], [-13.359, 4.354, 17.198], [-2.682, 4.431, 17.553], [-7.959, 4.407, 17.565], [-12.471, 1.551, 17.325], [-1.786, 1.54, 17.516], [-7.145, 1.556, 17.58], [-10.719, 3.562, 18.39], [-0.013, 3.625, 18.407], [-5.31, 3.61, 18.605], [-9.876, 0.724, 18.486], [-15.146, 0.692, 18.372], [-4.466, 0.755, 18.64], [-13.614, 2.695, 19.622], [-2.824, 2.705, 20.005], [-8.26, 2.614, 19.987], [-12.463, 5.489, 19.652], [-1.698, 5.531, 19.997], [-7.06, 5.531, 20.015], [-9.197, 4.697, 19.866], [-14.623, 4.723, 19.94], [-3.848, 4.758, 20.125], [-11.463, 1.882, 19.821], [-0.684, 1.891, 19.757], [-6.086, 1.911, 19.922], [-9.991, 0.675, 21.318], [-15.326, 0.786, 21.258], [-4.614, 0.81, 21.438], [-10.81, 3.595, 21.206], [-0.148, 3.531, 21.346], [-5.49, 3.575, 21.423], [-12.617, 1.547, 22.063], [-1.882, 1.521, 22.456], [-7.414, 1.566, 22.514], [-13.511, 4.362, 22.074], [-2.745, 4.468, 22.452], [-8.206, 4.355, 22.302]]}}, {"contact_face": "(100)", "contact_strains_percent": [-5.8, -6.9], "area_angstrom2": 68.3, "formula": "Ge84P13Pd49", "electron_barrier_eV": 0.61, "hole_barrier_eV": 0.04, "interface_energy_J_per_m2": 0.42, "k_mesh": [4, 4, 1], "largest_force_eV_per_angstrom": 0.077, "relaxation_settled": true, "thickest_mixed_layer_angstrom": 3.5, "contact_atoms": 62, "contact_atoms_over_3.6_angstrom_from_the_semiconductors": 31, "structure_from_the_learned_potential": {"lattice_angstrom": [[4.013, 5.676, 0.0], [-8.027, 5.676, 0.0], [-1.152, 4.579, 40.808]], "species": ["P", "P", "Pd", "Pd", "Pd", "Pd", "P", "P", "Pd", "Pd", "Pd", "Pd", "Pd", "Pd", "Ge", "Ge", "Ge", "Pd", "Pd", "Ge", "Ge", "Pd", "Ge", "Ge", "Ge", "Ge", "Ge", "Ge", "Ge", "Ge", "Ge", "Ge", "Ge", "Ge", "Ge", "Ge", "Ge", "Ge", "Ge", "Ge", "Ge", "Ge", "Ge", "Ge", "Ge", "Ge", "Ge", "Ge", "Ge", "Ge", "Ge", "Ge", "Ge", "Ge", "Ge", "Ge", "Ge", "Ge", "Ge", "Ge", "Ge", "Ge", "Ge", "Ge", "Ge", "Ge", "Ge", "Ge", "Ge", "Ge", "Ge", "Ge", "Ge", "Ge", "Ge", "Ge", "Ge", "Ge", "Ge", "Ge", "Ge", "Ge", "Ge", "Ge", "Ge", "Ge", "Ge", "Ge", "Ge", "Ge", "Ge", "Ge", "Ge", "Ge", "Pd", "Ge", "Ge", "Pd", "Pd", "Ge", "Pd", "Pd", "Ge", "Ge", "Pd", "Ge", "P", "Pd", "Ge", "Pd", "Pd", "Pd", "Pd", "Pd", "P", "P", "Pd", "Pd", "Pd", "Pd", "P", "P", "Pd", "Pd", "Pd", "Pd", "Pd", "Pd", "Pd", "Pd", "P", "P", "Pd", "Pd", "Pd", "Pd", "P", "P", "Pd", "Pd", "Pd", "Pd", "Pd", "Pd", "Pd", "Pd"], "cartesian_positions_angstrom": [[-5.596, 6.825, -16.527], [-1.487, 3.844, -16.421], [1.63, 5.958, -15.908], [-3.483, 5.243, -15.637], [0.392, 2.584, -15.519], [-2.158, 8.667, -15.87], [-0.228, 7.239, -15.087], [-4.101, 10.022, -14.979], [-6.052, 5.442, -14.523], [-4.445, 7.698, -14.52], [-0.754, 5.028, -14.458], [-2.419, 2.78, -14.423], [-0.474, 0.681, -13.612], [1.867, 4.077, -13.595], [-2.854, 6.05, -13.432], [-1.597, 9.568, -12.722], [-6.401, 7.441, -12.819], [-0.677, 7.262, -12.791], [-3.325, 4.107, -12.031], [-0.067, 4.403, -12.13], [-1.504, 2.356, -12.145], [-3.327, 8.046, -11.96], [-4.453, 10.228, -11.904], [-5.99, 7.042, -10.269], [-3.985, 5.572, -10.174], [-2.041, 7.137, -10.06], [-0.02, 5.736, -10.057], [-2.023, 1.446, -9.925], [3.992, 5.73, -9.821], [-6.016, 8.452, -8.139], [-4.038, 4.307, -8.042], [0.016, 4.261, -8.059], [-1.983, 8.512, -8.024], [-2.035, 2.908, -7.985], [-4.012, 9.867, -7.963], [-2.007, 7.095, -6.02], [-6.02, 7.095, -6.02], [2.007, 7.095, -6.02], [-4.013, 5.676, -6.02], [-8.027, 5.676, -6.02], [0.0, 5.676, -6.02], [-4.013, 4.257, -4.013], [-4.013, 9.932, -4.013], [0.0, 4.257, -4.013], [-2.007, 8.514, -4.013], [-6.02, 8.514, -4.013], [-2.007, 2.838, -4.013], [-2.007, 7.095, -2.007], [-6.02, 7.095, -2.007], [2.007, 7.095, -2.007], [-4.013, 5.676, -2.007], [-8.027, 5.676, -2.007], [0.0, 5.676, -2.007], [-4.013, 4.257, 0.0], [-4.013, 9.932, 0.0], [0.0, 4.257, 0.0], [-2.007, 8.514, 0.0], [-6.02, 8.514, 0.0], [-2.007, 2.838, 0.0], [-2.007, 7.095, 2.007], [-6.02, 7.095, 2.007], [2.007, 7.095, 2.007], [-4.013, 5.676, 2.007], [-8.027, 5.676, 2.007], [0.0, 5.676, 2.007], [-4.013, 4.257, 4.013], [-4.013, 9.932, 4.013], [0.0, 4.257, 4.013], [-2.007, 8.514, 4.013], [-6.02, 8.514, 4.013], [-2.007, 2.838, 4.013], [-2.007, 7.095, 6.02], [-6.02, 7.095, 6.02], [2.007, 7.095, 6.02], [-4.013, 5.676, 6.02], [-8.027, 5.676, 6.02], [0.0, 5.676, 6.02], [2.002, 2.887, 7.966], [-3.996, 4.238, 8.016], [-0.018, 4.261, 8.033], [-2.012, 8.524, 8.035], [-2.003, 2.8, 8.065], [-4.021, 9.962, 8.095], [-6.094, 7.027, 9.834], [-4.028, 5.726, 9.959], [-1.982, 7.089, 10.035], [0.024, 5.659, 10.063], [-1.974, 1.39, 10.103], [-4.004, 11.244, 10.24], [-6.309, 8.007, 12.028], [-4.144, 4.507, 12.074], [-0.026, 4.207, 12.088], [-2.127, 2.866, 12.143], [-1.858, 8.377, 12.153], [-7.164, 5.14, 12.627], [-4.191, 8.562, 13.072], [2.697, 5.79, 13.652], [-2.306, 5.0, 13.785], [0.131, 2.128, 13.908], [-0.897, 7.132, 14.157], [0.483, 5.025, 14.352], [-2.573, 2.164, 14.502], [-4.098, 6.673, 14.647], [-5.827, 4.896, 14.751], [-4.379, 9.83, 15.306], [1.378, 3.126, 15.874], [-2.617, 4.12, 15.99], [-0.72, 8.786, 16.107], [-0.282, 0.932, 16.136], [-2.205, 6.465, 16.209], [-0.457, 4.395, 17.133], [-4.801, 7.49, 16.984], [-2.109, 2.187, 17.302], [-6.475, 5.203, 17.154], [-2.715, 8.509, 17.448], [1.322, 5.677, 17.821], [-3.362, 4.7, 18.141], [0.698, 1.993, 18.203], [-4.698, 9.865, 18.519], [-0.505, 6.967, 18.57], [-5.299, 6.108, 19.06], [-1.173, 3.215, 19.302], [-3.262, 7.238, 19.359], [0.787, 4.427, 19.742], [-1.685, 9.432, 19.399], [2.395, 6.604, 19.724], [-7.168, 5.784, 20.602], [-3.251, 2.994, 20.552], [-5.65, 7.979, 20.601], [-1.714, 5.221, 20.541], [-1.299, 7.535, 20.866], [2.919, 4.552, 20.927], [-4.494, 5.534, 21.395], [-0.629, 2.818, 21.632], [-3.368, 8.979, 21.873], [0.488, 6.271, 22.019], [-6.827, 7.179, 22.521], [-2.774, 4.314, 22.548], [-2.314, 6.594, 22.853], [1.676, 3.796, 22.84], [-0.765, 8.811, 22.856], [3.21, 5.996, 22.835], [-4.756, 7.365, 23.798], [-0.785, 4.595, 23.977], [-6.369, 5.135, 23.836], [-2.369, 2.367, 23.987]]}, "structure_relaxed_in_r2scan": {"lattice_angstrom": [[4.013, 5.676, 0.0], [-8.027, 5.676, 0.0], [-1.174, 4.581, 40.795]], "species": ["P", "P", "Pd", "Pd", "Pd", "Pd", "P", "P", "Pd", "Pd", "Pd", "Pd", "Pd", "Pd", "Ge", "Ge", "Ge", "Pd", "Pd", "Ge", "Ge", "Pd", "Ge", "Ge", "Ge", "Ge", "Ge", "Ge", "Ge", "Ge", "Ge", "Ge", "Ge", "Ge", "Ge", "Ge", "Ge", "Ge", "Ge", "Ge", "Ge", "Ge", "Ge", "Ge", "Ge", "Ge", "Ge", "Ge", "Ge", "Ge", "Ge", "Ge", "Ge", "Ge", "Ge", "Ge", "Ge", "Ge", "Ge", "Ge", "Ge", "Ge", "Ge", "Ge", "Ge", "Ge", "Ge", "Ge", "Ge", "Ge", "Ge", "Ge", "Ge", "Ge", "Ge", "Ge", "Ge", "Ge", "Ge", "Ge", "Ge", "Ge", "Ge", "Ge", "Ge", "Ge", "Ge", "Ge", "Ge", "Ge", "Ge", "Ge", "Ge", "Ge", "Pd", "Ge", "Ge", "Pd", "Pd", "Ge", "Pd", "Pd", "Ge", "Ge", "Pd", "Ge", "P", "Pd", "Ge", "Pd", "Pd", "Pd", "Pd", "Pd", "P", "P", "Pd", "Pd", "Pd", "Pd", "P", "P", "Pd", "Pd", "Pd", "Pd", "Pd", "Pd", "Pd", "Pd", "P", "P", "Pd", "Pd", "Pd", "Pd", "P", "P", "Pd", "Pd", "Pd", "Pd", "Pd", "Pd", "Pd", "Pd"], "cartesian_positions_angstrom": [[-5.562, 6.79, -16.464], [-1.474, 3.834, -16.433], [1.63, 5.97, -15.914], [-3.481, 5.272, -15.642], [0.376, 2.584, -15.499], [-2.154, 8.655, -15.9], [-0.222, 7.24, -15.116], [-4.026, 9.98, -14.917], [-6.001, 5.413, -14.454], [-4.422, 7.67, -14.472], [-0.77, 5.032, -14.472], [-2.445, 2.811, -14.396], [-0.457, 0.686, -13.604], [1.89, 4.102, -13.611], [-2.883, 5.972, -13.38], [-1.611, 9.594, -12.585], [-6.421, 7.49, -12.776], [-0.689, 7.292, -12.847], [-3.334, 4.035, -11.946], [-0.041, 4.424, -12.137], [-1.445, 2.376, -12.134], [-3.287, 8.002, -11.951], [-4.407, 10.218, -11.912], [-6.034, 7.019, -10.237], [-4.001, 5.575, -10.154], [-2.031, 7.103, -10.031], [-0.01, 5.717, -10.05], [-2.052, 1.48, -9.928], [3.938, 5.73, -9.808], [-6.028, 8.447, -8.126], [-4.028, 4.295, -8.023], [0.012, 4.26, -8.047], [-1.99, 8.52, -8.025], [-2.029, 2.904, -7.975], [-4.028, 9.865, -7.956], [-2.007, 7.095, -6.02], [-6.02, 7.095, -6.02], [2.007, 7.095, -6.02], [-4.013, 5.676, -6.02], [-8.027, 5.676, -6.02], [0.0, 5.676, -6.02], [-4.013, 4.257, -4.013], [-4.013, 9.932, -4.013], [0.0, 4.257, -4.013], [-2.007, 8.514, -4.013], [-6.02, 8.514, -4.013], [-2.007, 2.838, -4.013], [-2.007, 7.095, -2.007], [-6.02, 7.095, -2.007], [2.007, 7.095, -2.007], [-4.013, 5.676, -2.007], [-8.027, 5.676, -2.007], [0.0, 5.676, -2.007], [-4.013, 4.257, 0.0], [-4.013, 9.932, 0.0], [0.0, 4.257, 0.0], [-2.007, 8.514, 0.0], [-6.02, 8.514, 0.0], [-2.007, 2.838, 0.0], [-2.007, 7.095, 2.007], [-6.02, 7.095, 2.007], [2.007, 7.095, 2.007], [-4.013, 5.676, 2.007], [-8.027, 5.676, 2.007], [0.0, 5.676, 2.007], [-4.013, 4.257, 4.013], [-4.013, 9.932, 4.013], [0.0, 4.257, 4.013], [-2.007, 8.514, 4.013], [-6.02, 8.514, 4.013], [-2.007, 2.838, 4.013], [-2.007, 7.095, 6.02], [-6.02, 7.095, 6.02], [2.007, 7.095, 6.02], [-4.013, 5.676, 6.02], [-8.027, 5.676, 6.02], [0.0, 5.676, 6.02], [2.01, 2.898, 7.953], [-4.004, 4.238, 8.008], [-0.01, 4.26, 8.02], [-2.017, 8.524, 8.031], [-2.005, 2.822, 8.052], [-4.023, 9.971, 8.093], [-6.08, 7.037, 9.812], [-4.041, 5.718, 9.953], [-1.991, 7.07, 10.014], [0.028, 5.658, 10.044], [-1.992, 1.423, 10.09], [-4.007, 11.288, 10.222], [-6.257, 7.997, 12.033], [-4.21, 4.529, 12.072], [0.04, 4.224, 12.088], [-2.111, 2.876, 12.163], [-1.846, 8.339, 12.12], [-7.149, 5.184, 12.594], [-4.145, 8.602, 13.063], [2.682, 5.759, 13.626], [-2.334, 4.943, 13.743], [0.123, 2.154, 13.844], [-0.901, 7.135, 14.109], [0.449, 5.028, 14.368], [-2.54, 2.146, 14.538], [-4.069, 6.695, 14.573], [-5.846, 4.993, 14.728], [-4.37, 9.831, 15.318], [1.391, 3.144, 15.835], [-2.588, 4.096, 15.967], [-0.726, 8.806, 16.033], [-0.31, 0.932, 16.108], [-2.187, 6.439, 16.153], [-0.48, 4.384, 17.187], [-4.819, 7.494, 16.95], [-2.138, 2.177, 17.334], [-6.481, 5.202, 17.128], [-2.702, 8.479, 17.396], [1.377, 5.622, 17.858], [-3.363, 4.69, 18.109], [0.694, 1.958, 18.205], [-4.666, 9.845, 18.573], [-0.501, 6.921, 18.58], [-5.309, 6.094, 19.045], [-1.204, 3.235, 19.279], [-3.256, 7.218, 19.306], [0.818, 4.384, 19.757], [-1.686, 9.418, 19.35], [2.422, 6.579, 19.747], [-7.128, 5.741, 20.645], [-3.261, 2.966, 20.52], [-5.603, 7.936, 20.63], [-1.695, 5.216, 20.521], [-1.333, 7.544, 20.844], [2.91, 4.547, 20.963], [-4.443, 5.482, 21.301], [-0.694, 2.855, 21.656], [-3.34, 8.944, 21.868], [0.453, 6.286, 22.083], [-6.839, 7.18, 22.51], [-2.694, 4.244, 22.542], [-2.331, 6.565, 22.844], [1.628, 3.803, 22.832], [-0.757, 8.815, 22.848], [3.164, 6.031, 22.818], [-4.762, 7.372, 23.784], [-0.794, 4.594, 24.052], [-6.382, 5.14, 23.793], [-2.4, 2.363, 24.074]]}}], "notes_on_the_results": {"notes": ["at hole barriers under 0.02 eV the Fermi level is inside r²SCAN's own valence band, whose holes may hold the barrier up", "in all of its cells the two crystals have mixed, so the interface isn't abrupt: the barrier there is that of the mixed layer found, and not of the contact's own crystal and face, and the interface energy includes the heat of that reaction, as far as this thin cell and short search let it go", "the search could add or remove atoms at the chemical potentials given, as if from a reservoir, and the interface energy includes what that gained; had the two crystals been their only source, with pure elements left over, the same cells would give 0.86 J/m², or less if those elements reacted in turn"]}, "run_times": ["structure search with the learned potential PET-MAD, 2 runs (146 to 191 atoms): 971 to 1,149 s each on 16 vCPUs (AMD EPYC).", "r²SCAN relaxation in our DFT code (191 atoms): 241 s on 60 vCPUs (Intel Xeon).", "r²SCAN single point in our DFT code (191 atoms): 596 s on 60 vCPUs (Intel Xeon).", "r²SCAN relaxation in our DFT code (146 atoms): 222 s on 16 vCPUs (AMD EPYC).", "r²SCAN single point in our DFT code (146 atoms): 196 s on 60 vCPUs (Intel Xeon)."]}